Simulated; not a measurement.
{"formula": "SrCa8As6", "space_group": "R-3", "property": "orbital make-up of the electronic states", "method": {"name": "r²SCAN+rVV10, with Löwdin's projections of the states", "program": "our DFT code", "known_error": "In our tests on 61 crystals, our DFT code and VASP agreed within 0.05 eV on a centre and 1 point on a share nine times in ten, but another choice of orbitals often changes a share by 10 to 60% of itself, and typically moves a centre by 0.1 eV, or by 0.3 for an early metal's d and 0.7 for a metal's p."}, "notes": ["Our DFT code projects the states on free atoms' orbitals, made orthogonal by Löwdin's method, and our own script averages over energy, so counts and shares are approximate.", "A shell's centre is the mean energy of the middle 80% of its filled states, over all its element's atoms, and its marks are the means around their 10% and 90% points. Its count includes its share of the bonds, so a formally empty shell has one too.", "Energies are from the valence-band top, and states are counted down to −17 eV. A shell may have gaps between its marks, so its centre is a mean and needn't be a level. Weight in a distant band can pull a mark far out, and the centre too.", "The shares of the highest filled and the lowest empty state are means over any states that are degenerate with them. Those within 0.3 eV can differ, since a flatter band nearby can outweigh that state.", "The rest of the states lies in shells that aren't named, such as most elements' outer s, or in no orbital, as between the atoms. Most metals' empty p shells aren't projected on, so their neighbours' counts and shares take in part of that weight.", "The empty d shells of Sr and Ca are projected on for the shares, and not for the counts.", "The d shells of Sr and Ca are wide enough to take in part of the neighbours' states, so their weight in the filled states can be too high.", "The remaining notes are on the crystal's structure and ground state.", "The gap in r²SCAN+rVV10 is typically 20 to 30% too narrow, by our tests."], "structure": {"cell": {"a": 8.282, "c": 21.805}, "sites": [["Sr", "3a", 0, 0, 0], ["Ca", "6c", 0, 0, 0.333], ["Ca", "18f", 0.0006, 0.335, 0.7816], ["As", "18f", 0.0008, 0.3375, 0.9224]], "relaxed_in": "r²SCAN+rVV10", "starting_structure": "a calculated one from the Alexandria database"}, "values": {"filled_shells": {"As 4s": {"electrons_per_atom": 1.8, "centre_eV": -9.28, "lower_mark_eV": -9.5, "upper_mark_eV": -9.0}, "As 4p": {"electrons_per_atom": 5.0, "centre_eV": -1.17, "lower_mark_eV": -2.2, "upper_mark_eV": -0.5}}, "shares_within_0.3_eV_of_the_valence_band_top_percent": {"As 4p": 74, "Ca 3d": 20, "As 4s": 2, "Sr 4d": 1, "the rest": 3}, "shares_within_0.3_eV_of_the_conduction_band_bottom_percent": {"Ca 3d": 74, "Sr 4d": 12, "As 4p": 3, "As 4s": 1, "the rest": 11}, "shares_of_the_highest_filled_state_percent": {"As 4p": 77, "Ca 3d": 19, "As 4s": 3, "the rest": 1}, "shares_of_the_lowest_empty_state_percent": {"Ca 3d": 83, "Sr 4d": 7, "As 4p": 1, "the rest": 9}}, "ground_state": {"method": "r²SCAN+rVV10", "program": "our DFT code", "energy_above_hull_meV_per_atom": 20, "magnetic_order": "none"}, "run_times": {"this_property": ["Our DFT code, r²SCAN+rVV10 single point with density of states, 2 runs (15 atoms, 4×4×4 k-mesh, 8×8×8 k-mesh for the density of states): 31 to 34 s each on 16 vCPUs (AMD EPYC).", "Of these, the runs added for the analysis of the shells (methods run: r²SCAN+rVV10) used 8.3 vCPU-minutes.", "Of these, the runs added for the analysis of the band edges (methods run: r²SCAN+rVV10) used 9.1 vCPU-minutes.", "A calculation may also rest on runs that weren't added for it."]}}